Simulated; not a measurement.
{"formula": "KNdS2", "space_group": "R-3m", "property": "point defect", "of": {"defect": "Nd vacancy"}, "method": {"name": "HSE06 supercell at one k-point, with the atoms held where r²SCAN+rVV10 left them after a search in PBEsol, and corrected for its size", "program": "VASP 6.6.1, with our DFT code for the band gap and the permittivities, and pydefect 0.10.1 for the correction", "known_error": "This sort of defect wasn't checked systematically, but donors' levels deeper than 0.1 eV were 0.3 eV from measured ones on average, and anion vacancies' 0.5 eV; it binds localised holes less deeply than our study in r²SCAN, by up to 2 eV in the widest gaps."}, "notes": ["Charges from +3 to −3 were calculated, in a supercell of 48 atoms whose images lie 11.3 Å apart. There, at one mean-value k-point, away from Γ, VASP relaxed 47 defect structures with PBEsol, and then, with r²SCAN+rVV10, the best at each charge that the defect held. A relaxation stops, often at its first step in the second functional, once it is predicted to gain under 4 meV more in the first or 8 meV in the second, and that gain is counted. One that runs out of steps may have up to 50 meV left. The size correction (after Kumagai and Oba) uses a static permittivity of 7.2 to 14.5 by axis.", "The remaining notes are on the crystal's structure and ground state.", "Nd is calculated as trivalent, with its 4f electrons held in the core, so their moment and levels are left out. Its PAW file is pslibrary's, regenerated with an added f projector that was set by agreement with VASP.", "The gap in r²SCAN+rVV10 is usually too narrow, but the 4f levels that are left out, above all Pr's and Tb's, can really lie inside a wide gap, and make the real one narrower still."], "caution": "Some of these results are doubtful; see the notes after them.", "structure": {"cell": {"a": 4.17, "c": 21.857}, "sites": [["K", "3a", 0, 0, 0], ["Nd", "3b", 0, 0, 0.5], ["S", "6c", 0, 0, 0.237]], "relaxed_in": "r²SCAN+rVV10", "starting_structure": "a measured one from the Crystallography Open Database"}, "values": {"stable_charges": null, "transition_levels": null}, "ground_state": {"method": "r²SCAN+rVV10", "program": "our DFT code", "energy_above_hull_meV_per_atom": 0, "magnetic_order_without_4f_moments": "none"}, "notes_on_the_results": {"notes": ["VASP then ran HSE06 on eight of the defect's structures and on the perfect cell, with the atoms held. Those are the states that were stable in r²SCAN or might become so, and the hybrid hasn't tested any other charge. The valence-band top is the perfect cell's highest level, moved by r²SCAN's step from its k-point to the true top, and the gap of 3.1 eV is HSE06's by our DFT code. The 4f electrons of Nd are held in the core, so any band edge, level or trapping that they would bring is left out.", "Its levels in HSE06 aren't settled, since not every run finished soundly.", "Counting from the valence-band top, the study from r²SCAN+rVV10's energies, in the same gap, has (+3/+1) at 0.53 eV; (+1/−2) at 1.25 eV; (−2/−3) at 1.56 eV. That study's energy at a charge of −2 isn't plain r²SCAN's, whose self-interaction tends to spread a carrier. The trapped hole's energy is taken from its orbital, as calculated in the same structure without that carrier.", "These further numbers aren't settled. By HSE06's own states, at +3, +2, +1, 0, −1, −2 and −3, (+3/+1) lies 0.59 eV above the valence-band top, the metastable (−2/−3) lies 1.09 eV above the valence-band top, (+1/−1) lies 1.34 eV above the valence-band top and (−1/−3) lies 1.52 eV above the valence-band top.", "The remaining notes are on the crystal's structure and ground state.", "Learned potentials relaxed some other structures of this formula and put them higher, and DFT didn't calculate them, so one may still be lower."]}, "run_times": {"this_property": ["Our DFT code, r²SCAN single point, 2 runs (4 atoms): 9 s (108 k-points) and 13 s (392 k-points) on 4 vCPUs (Intel Xeon).", "Our DFT code, r²SCAN single point with band energies, 3 runs (4 atoms): from 6 s (108 k-points, bands at 8 k-points) to 12 s (196 k-points, bands at 4 k-points) on 4 vCPUs (Intel Xeon), summing to 28 s.", "Our DFT code, HSE06 single point (4 atoms, 108 k-points): 22 s on 16 vCPUs (Intel Xeon).", "Our DFT code, r²SCAN DFPT Γ-point phonons, permittivity and Born charges with their ground state (4 atoms, 108 k-points, 144-point k-mesh for the field's response in a reduced basis, 400-point k-mesh for the sum of the electric susceptibility): 4.4 min on 4 vCPUs (Intel Xeon).", "pydefect, finite-size charge corrections, 64 runs: 2 to 5 s each on 4 vCPUs, summing to 3.0 min.", "Its runs, timed or not, include those on the perfect crystal, and the semilocal search for the defect's structures."]}}